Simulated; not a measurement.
{"formula": "Ba2RuF8", "space_group": "C2/m", "property": "surface energy and band edges", "of": {"face": "(2 0 -1)", "termination": "F, with F at 0.30 Å and Ba at 1.73 Å beneath it as cut"}, "method": {"name": "r²SCAN on a slab, with HSE06 for the band edges that are marked so", "program": "dft", "known_error": "Magnets with a gap are untested, and on ten faces of other crystals ionisation energies were on average 0.8 eV too low in r²SCAN and 0.4 eV off in HSE06, and up to 1.7 and 1.1 too low."}, "notes": ["The slab was started in the crystal's magnetic order, and no other was tried at the face.", "The band edges are the crystal's own, and leave out the face's states in the gap.", "The moments are sizes, for each element's outermost atoms, however deep those lie. Each is within a sphere whose radius is about 0.4 of its atom's shortest bond, so a change in that bond at the face changes the value by that alone.", "The cut breaks 8.5 Ba–F (2.59 to 2.73 Å) bonds per nm², for the two new faces together.", "The slab's atoms weren't shaken in DFT, so any distortion that orders the orbitals at the face may have been missed. In our tests with a U on six faces whose ions have a choice of orbitals, shaking lowered two surface energies, by 12 and 23%.", "The slab is bare and stoichiometric. A learned potential (PET-OMat) chose its cut and starting positions, from which r²SCAN relaxed it, with its middle held. A reconstruction may have been missed.", "The remaining notes are on the crystal's structure and ground state.", "r²SCAN can choose the wrong magnetic order, or give one to a crystal that really has none."], "caution": "The crystal's structure or ground state is in some doubt; see the notes after the results.", "structure": {"cell": {"a": 10.683, "b": 7.989, "c": 4.94, "beta": 110.08}, "sites": [["Ba", "4i", 0.3356, 0, 0.6385], ["Ru", "2a", 0, 0, 0], ["F", "4i", 0.1071, 0, 0.7702], ["F", "4i", 0.4097, 0, 0.1922], ["F", "8j", 0.1191, 0.1691, 0.2455]], "relaxed_in": "r²SCAN", "starting_structure": "a calculated one from the Alexandria database", "slab": {"atoms": 66, "thickness_A": 25.2, "surface_cell": {"a": 7.12, "b": 7.12, "gamma": 68.2}}}, "values": {"surface_energy_J_per_m2": 0.31, "ionisation_energy_eV": 6.76, "electron_affinity_eV": 5.78, "ionisation_energy_hse06_eV": 8.21, "electron_affinity_hse06_eV": 5.37, "gap_at_face_eV": 0.82, "filled_surface_states_above_valence_top_eV": 0.15, "tensile_surface_stress_averaged_over_directions_N_per_m": 0.3, "outer_atoms_move_out_from_slab_middle_A": {"F": 0.07}, "moment_within_spheres_of_topmost_atoms_μB": {"Ru": 1.1}, "their_moment_within_spheres_in_the_crystal_μB": {"Ru": 1.14}}, "ground_state": {"method": "r²SCAN", "program": "dft", "energy_above_hull_meV_per_atom": 36, "magnetic_order": "antiferromagnetic", "kind_of_order_is_decided_in_this_method": false}, "notes_on_the_results": {"notes": ["The remaining notes are on the crystal's structure and ground state.", "The magnetic order is undecided, since the lowest states are too close to rank with confidence.", "The gap depends on the order: in r²SCAN and on the same k-points, another state, with a net moment of 2.0 μB per formula unit, has a gap that is 0.07 eV narrower.", "Without a U, the gap in r²SCAN of a compound with moments on an open d shell can be several times too narrow.", "The ground state leaves out spin–orbit coupling, which is strong on Ru, and can change or remove the moments, and with them the order and any gap."]}, "run_times": {"this_property": ["The learned potential PET-OMat, first guess at the structure, which DFT may not use (22 atoms): 15 s on 4 vCPUs (AMD EPYC).", "The learned potential PET-OMat, screening and relaxations of candidate slabs, 3 runs (at most 96 atoms): from 65 s (1 face) to 6.7 min (12 faces) on 16 vCPUs (Intel Xeon), summing to 10 min.", "r²SCAN relaxation in a fixed cell, 6 runs (spin-polarised, cell with vacuum): from 83 s (44 atoms, 12 k-points, 6 steps) to 2.0 min (66 atoms, 16 k-points, 4 steps) on 16 vCPUs (AMD EPYC), summing to 10 min.", "r²SCAN single point, 12 runs (spin-polarised): from 15 s (22 atoms, 4×4×4 k-mesh) to 1.9 min (66 atoms, 16 k-points, cell with vacuum) on 16 vCPUs, summing to 12 min.", "r²SCAN single point with band energies, 4 runs (spin-polarised): from 15 s (22 atoms, 48 k-points, bands at 1 k-point) to 2.5 min (66 atoms, 16 k-points, bands at 17 k-points, cell with vacuum) on 16 vCPUs (AMD EPYC), summing to 7.3 min.", "r²SCAN single point with band energies (22 atoms, 18 k-points, bands at 1 k-point, spin-polarised): 16 s on 4 vCPUs (AMD EPYC).", "HSE06 single point with band energies (22 atoms, 18 k-points, bands at 3 k-points, spin-polarised): 47 s on 16 vCPUs (AMD EPYC).", "HSE06 single point, 3 runs (spin-polarised, cell with vacuum): from 3.7 min (44 atoms, 6 k-points) to 5.8 min (44 atoms, 9 k-points) on 16 vCPUs (AMD EPYC), summing to 15 min.", "Together these used 15 vCPU-hours.", "These runs were for 3 cuts of its faces together."]}}